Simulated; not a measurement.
{"formula": "LaAlO3", "space_group": "I4/mcm", "property": "elastic stiffness", "method": {"name": "r²SCAN, from the stresses under small strains with the atoms relaxed, at 0 K", "program": "dft", "known_error": "In our tests of r²SCAN on semiconductors and insulators without moments, the bulk modulus was typically 6% from the measured one (167 crystals), and the shear modulus 4%, mostly too high (57)."}, "notes": ["The remaining notes are on the crystal's structure and ground state.", "A measured crystal that otherwise matches it is reported with a distortion to a lower symmetry, which the calculated one lacks.", "The gap in r²SCAN is typically 20 to 30% too narrow, by our tests."], "caution": "Some of these results are doubtful; see the notes after them.", "values": {"bulk_modulus_GPa": null, "shear_modulus_GPa": null, "young_modulus_GPa": null, "poisson_ratio": null, "elastically_stable": null, "elastic_constants_GPa": null, "density_g_per_cm3": 6.52}, "measured": ["The measured bulk modulus is 190 GPa, for the crystal whose published structure has space group R-3c (quoted by Tsujimoto et al., Scientific Reports, 2016).", "Crystals usually soften as they warm, so a modulus that is measured at room temperature tends to lie below the true one at 0 K.", "Measured on LaAlO3 (pseudocubic perovskite, R-3c): density 6.51 g/cm³ (single crystal, 298 K).", "Measured on LaAlO3 (perovskite, R-3c): density 6.532 g/cm³ (from unit-cell volume).", "Measured on LaAlO3 (rhombohedral perovskite, R-3c): density 6.51 g/cm³."], "structure": {"cell": {"a": 5.353, "c": 7.608}, "sites": [["La", "4b", 0, 0.5, 0.25], ["Al", "4c", 0, 0, 0], ["O", "4a", 0, 0, 0.25], ["O", "8h", 0.225, 0.725, 0]], "relaxed_in": "r²SCAN", "starting_structure": "a calculated one from the Materials Project"}, "ground_state": {"method": "r²SCAN", "program": "dft", "energy_above_hull_meV_per_atom": 0, "magnetic_order": "none"}, "notes_on_the_results": {"notes": ["A strain of about 1% moves atoms by up to 0.17 Å, too far for the stresses to be taken as linear in it, so there are no reliable elastic constants. The crystal is very soft along that motion, or unstable. Atoms of the site O1, counting that element's sites in the structure's order, move furthest, one of them roughly along b, under the strain ε₂ = +1%, ε₅ = −1.5% (x along a and y in the plane of a and b).", "A linear fit to the stresses all the same gives, in GPa, C₁₁ = 376, C₁₂ = 71.8, C₁₃ = 139, C₃₃ = 337, C₄₄ = 135, C₆₆ = 104 (atoms relaxed under strains of about 1%, x along a and y in the plane of a and b). Hill's mean of those gives a bulk modulus of 199 GPa and a shear modulus of 122 GPa. These numbers may be far off, and don't count as results."]}, "run_times": {"this_property": ["r²SCAN relaxation in a fixed cell for the elastic constants, 3 runs (10 atoms, 200 k-points): from 10 s (5 steps) to 27 s (6 steps) on 16 vCPUs (AMD EPYC), summing to 52 s.", "r²SCAN relaxation in a fixed cell for the elastic constants (10 atoms, 200 k-points, 4 steps): 17 s on 4 vCPUs (AMD EPYC).", "Together these used 15 vCPU-minutes."]}}